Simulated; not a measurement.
{"formula": "Sn5TeSe4", "space_group": "C2/m", "property": "surface energy and work function", "of": {"face": "(1 0 1)", "termination": "Sn5TeSe4, with Sn5TeSe4 at 3.03 Å beneath it as cut"}, "method": {"name": "r²SCAN+rVV10 on a slab", "program": "dft", "known_error": "In our r²SCAN tests, work functions were 0.2 eV too low on average and up to 0.7 (37 faces of 16 crystals), and five elements' mean surface energies within 21% of measurement; compounds' are untested."}, "notes": ["The surface stress is rough: in our test on one face of a metal, it went from 0.8 to 1.9 N/m with the mesh and the thickness.", "The cut breaks 8.7 Sn–Se (2.93 to 3.09 Å) and 2.2 Sn–Te (3.11 Å) bonds per nm², for the two new faces together.", "The slab is bare and stoichiometric. A learned potential (PET-OMat) chose its cut and starting positions, from which r²SCAN+rVV10 relaxed it, with its middle held. A reconstruction may have been missed, and no other thickness was tried.", "The values leave out spin–orbit coupling.", "The remaining notes are on the crystal's structure and ground state.", "The ground state's two gaps alone don't show whether spin–orbit coupling has inverted the bands."], "caution": "Some of these results are doubtful; see the notes after them.", "structure": {"cell": {"a": 14.183, "b": 4.281, "c": 10.487, "beta": 119.41}, "sites": [["Sn", "2a", 0, 0, 0], ["Sn", "4i", 0.2036, 0, 0.8088], ["Sn", "4i", 0.3947, 0, 0.6088], ["Te", "2c", 0, 0, 0.5], ["Se", "4i", 0.2032, 0, 0.2926], ["Se", "4i", 0.4067, 0, 0.1067]], "relaxed_in": "r²SCAN+rVV10", "starting_structure": "a calculated one from the Alexandria database", "slab": {"atoms": 40, "thickness_A": 12.1, "surface_cell": {"a": 4.28, "b": 21.38, "gamma": 90.0}}}, "values": {"surface_energy_J_per_m2": 0.33, "work_function_eV": null, "tensile_surface_stress_averaged_over_directions_N_per_m": -0.2, "outer_atoms_move_out_from_slab_middle_A": {"Sn": {"least": -0.28, "greatest": -0.16}, "Se": -0.22, "Te": -0.05}}, "ground_state": {"method": "r²SCAN+rVV10", "program": "dft", "energy_above_hull_meV_per_atom": 40, "magnetic_order": "none"}, "notes_on_the_results": {"notes": ["The crystal has next to no gap, but the slab has one of 0.53 eV, and its Fermi level is taken at the middle of that. So its levels are unreliable, and aren't given as values.", "The atoms of so soft a crystal can stay where the learned potential left them, with forces under the limit, so the outer atoms' moves are unsure.", "The remaining notes are on the crystal's structure and ground state.", "The ground state's bands, in r²SCAN+rVV10, touch or overlap only slightly, and that functional can close a real gap."]}, "run_times": {"this_property": ["The learned potential PET-OMat, first guess at the structure, which DFT may not use (10 atoms): 6 s on 4 vCPUs (AMD EPYC).", "The learned potential PET-OMat, screening and relaxations of candidate slabs, 3 runs (at most 128 atoms): from 49 s (1 face) to 3.3 min (18 faces) on 16 vCPUs, summing to 5.0 min.", "r²SCAN+rVV10 relaxation in a fixed cell, 3 runs (cell with vacuum): from 56 s (50 atoms, 12 k-points, 7 steps) to 2.0 min (40 atoms, 16 k-points, 8 steps) on 16 vCPUs, summing to 3.9 min.", "r²SCAN+rVV10 single point, 6 runs: from 36 s (10 atoms, 858 k-points) to 2.1 min (10 atoms, 930 k-points) on 16 vCPUs, summing to 7.4 min.", "r²SCAN+rVV10 single point with band energies, 2 runs (40 atoms, cell with vacuum): 68 s (39 k-points, bands at 15 k-points) and 4.1 min (36 k-points, bands at 14 k-points) on 16 vCPUs.", "Together these used 5.8 vCPU-hours.", "These runs were for 3 cuts of its faces together."]}}